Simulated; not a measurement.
{"title": "GeH₄(g) → GeH₃* + H*, at two bonded surface atoms (bare Al and bare N) on AlN(11-20)", "sort": "dissociative adsorption", "process": "epitaxy on AlN from the vapour, or its doping, pretreatment or contamination", "equation": "GeH₄(g) → GeH₃* + H*", "surface": "AlN(11-20): the unreconstructed a-plane. It is clean. The site is two bonded surface atoms (Al and N), which are bare. In the equation, * marks a group on the surface.", "molecules": ["germane"], "series": [{"series": "dissociative adsorption, as the reaction changes (crystal: AlN; face: (11-20); cover of the other sites: none; at two bonded surface atoms (bare Al and bare N))", "what_changes": "the reaction", "here": "GeH₄(g) → GeH₃* + H*"}, {"series": "dissociative adsorption, as the crystal changes (reaction: GeH₄(g) → GeH₃* + H*; face: (11-20); cover of the other sites: none; site: two bonded surface atoms)", "what_changes": "the crystal", "here": "AlN, at two bonded surface atoms (bare Al and bare N)"}, {"series": "dissociative adsorption, as the face changes (reaction: GeH₄(g) → GeH₃* + H*; crystal: AlN; cover of the other sites: none)", "what_changes": "the face", "here": "(11-20), at two bonded surface atoms (bare Al and bare N)"}], "method": {"slab": "The slab has 5 atomic layers, and was built at the bulk's r²SCAN+rVV10 lattice constants. Its lowest layer is held, as is the underside's ending of H. The top's reconstruction and cover were chosen, and weren't tested against others. For this record DFT relaxed all but the 32 held atoms of the slab's 96 (Al₄₀N₄₀H₁₆), in a periodic cell of 10.75 by 9.95 Å at 90° (1.07 nm²) that is 25 Å high. Any DFT that went into making the slab beforehand, as for its lattice constants, was done in our DFT code, another plane-wave PAW code.", "dft": "Plane-wave PAW DFT in VASP 6.6.1, with a cutoff of 500 eV, a 2×2 mesh of k-points shifted from Γ by 0.5 and 0.5 of a step, Gaussian smearing of 0.02 eV and a dipole correction. Each gas is one molecule in a box, at the same cutoff. The PAW datasets are VASP's Al, Ge_d, H_GW and N_GW_new, whose projectors are applied in real space on slabs. Structures were converged on r²SCAN+rVV10's own forces, to 0.03 eV/Å unless a doubt says otherwise, by our optimiser, in which a learned potential only chooses the next point. Each energy is then a single point from a fresh start, with its total moment held at a whole number. Where a closed shell on a slab had orbitals that polarise easily, or a narrow gap, a start with opposed moments was tried too, and a triplet if that won, if the gap was narrow or, in r²SCAN+rVV10, if one atom had filled and empty levels close together. A molecule with a small gap was tried at other total moments. Other methods began from r²SCAN+rVV10's moments, and on a slab kept an open shell's total. The lowest state is given, and that search can miss a lower one. The values in HSE06-D3(BJ), rev-vdW-DF2 and RPBE are such single points on r²SCAN+rVV10's structures, and not those methods' own minima or saddles. RPBE has no dispersion term, so can put a state that dispersion binds, as it does a large adsorbed molecule, far too high. The values on a finer k-mesh are single points on the same structures. Short launches in RPBE start each run, seed its spins, and print the charges of r²SCAN+rVV10's orbitals, which they then hold still. Their energies and forces, of which VASP can warn, aren't used.", "search": "Paths were searched with the potential PET-MAD (PET-MAD-S 1.6, learned from r²SCAN without spin), with D3(BJ) added. From 2 choices of reacting atoms it relaxed 103 poses with the bonds half made, tried to climb from 14 of them to saddles, and drove the bonds from 10 other starts, and found 15 paths, repeats included. The choices were of these sorts: GeH₃ goes to the Al atom and H to the N atom; GeH₃ goes to the N atom and H to the Al atom. 3 of the lowest paths were then tried in DFT. The record gives one that runs downhill from the gas if there is one, and otherwise the lowest, preferring those without side reactions. Each saddle has a negative curvature in DFT, and was followed down on both sides. A lower path, or another reaction altogether, may exist. Any barrier between the gas and the path's start wasn't searched for in DFT.", "zero_point_terms": "They are harmonic, from the vibrations of 11 atoms at and around the reacting bonds, with all the others held. Each is for r²SCAN+rVV10's own states, and needn't suit a method whose value is between others. DFT's are from central differences of 0.03 Å, which soften the turning of an X–H, so that a free H₂'s or HF's reads up to about 200i cm⁻¹. "}, "known_errors": ["This sort of step missed our check against measurements. Against 3 measured activation energies of hydrides' and HCl's sticking on Si(001) and Ge(001), with zero-point terms added and the lowest of our mechanisms for each, r²SCAN+rVV10 was off by 0.33 eV on average (98% of their mean size), and too low in each. On the same structures the error was 0.26 eV (77%) in HSE06-D3(BJ), 0.21 eV (62%) in rev-vdW-DF2, 0.19 eV (57%) in RPBE. An apparent activation energy of sticking is only a rough measure of the saddle's energy from the gas. These checks, and any counts of repeated searches, are from calculations in our DFT code, another code. On our DFT code's structures for 81 cases, VASP's barriers and energies differed from that code's by a mean 0.016 eV in r²SCAN+rVV10 (1.4% of their mean size), by 0.009 eV or less in HSE06-D3(BJ) and RPBE (under 1%), and by 0.031 eV in rev-vdW-DF2 (3%). In the 38 quickest of 64 cases that were repeated whole, r²SCAN+rVV10's values differed by a median 0.013 eV (1%). But three of those searches ended with another path or site, and had values up to fourfold, or 1.5 eV, apart.", "In 94 random steps of this kind, a second search with two to four times the tries found a path more than 0.1 eV lower, or one with no barrier, in 6, where barriers averaged 1.0 eV. Six slower ones hadn't ended, and neither search can find a mechanism that wasn't among its routes.", "In our DFT code, a finer k-mesh moved barriers and reaction energies by under 0.01 eV on average (under 1%), and by 0.17 eV at most.", "Energies are electronic ones, extrapolated to no smearing, with no zero-point, thermal or entropy terms and no spin–orbit coupling. They hold for this slab and coverage, and the slab's size wasn't varied for this case."], "reacting_bonds": {"site_and_mechanism": "GeH₃ goes to the N atom and H to the Al atom", "bonds_to_form": ["Ge97–N7", "H98–Al10"], "bonds_to_break": ["Ge97–H98"]}, "outcome": "One saddle was found on the path.", "values": [{"quantity": "barrier", "definition": "The energy of the saddle less that of the path's start.", "eV": {"r²SCAN+rVV10": 0.61, "HSE06-D3(BJ)": 0.62, "rev-vdW-DF2": 0.62, "RPBE": 0.63, "r²SCAN+rVV10 on a finer k-mesh": 0.61}, "agreement": "The slab's 3 methods with dispersion span 0.01 eV, or 2% of r²SCAN+rVV10's value.", "zero_point_term_to_add_eV": {"r²SCAN+rVV10": -0.01}}, {"quantity": "saddle's energy from the gas", "definition": "The energy of the saddle less that of the reactants apart. It's negative where the saddle lies below the gas's level.", "eV": {"r²SCAN+rVV10": -0.02, "HSE06-D3(BJ)": -0.13, "rev-vdW-DF2": 0.07, "RPBE": 0.66, "r²SCAN+rVV10 on a finer k-mesh": -0.02}, "agreement": "The slab's 3 methods with dispersion disagree on the sign, and span 0.20 eV.", "zero_point_term_to_add_eV": {"r²SCAN+rVV10": 0.03}}, {"quantity": "reverse barrier", "definition": "The energy of the saddle less that of the path's end.", "eV": {"r²SCAN+rVV10": 1.19, "HSE06-D3(BJ)": 1.23, "rev-vdW-DF2": 1.15, "RPBE": 0.99, "r²SCAN+rVV10 on a finer k-mesh": 1.19}, "agreement": "The slab's 3 methods with dispersion span 0.08 eV, or 7% of r²SCAN+rVV10's value.", "zero_point_term_to_add_eV": {"r²SCAN+rVV10": 0.0}}, {"quantity": "adsorption energy", "definition": "The energy of the path's start less that of the reactants apart. It's negative where the gas binds, before it reacts. Only places near the reacting sites were searched.", "eV": {"r²SCAN+rVV10": -0.63, "HSE06-D3(BJ)": -0.74, "rev-vdW-DF2": -0.55, "RPBE": 0.03, "r²SCAN+rVV10 on a finer k-mesh": -0.63}, "agreement": "The slab's 3 methods with dispersion agree on the sign, and span 0.19 eV, or 30% of r²SCAN+rVV10's value.", "zero_point_term_to_add_eV": {"r²SCAN+rVV10": 0.05}}, {"quantity": "reaction energy", "definition": "The energy of the path's end less that of the reactants apart. It's negative where the step releases energy. The product is the minimum in which this path ends, and may not be the lowest.", "eV": {"r²SCAN+rVV10": -1.21, "HSE06-D3(BJ)": -1.36, "rev-vdW-DF2": -1.07, "RPBE": -0.33, "r²SCAN+rVV10 on a finer k-mesh": -1.21}, "agreement": "The slab's 3 methods with dispersion agree on the sign, and span 0.29 eV, or 24% of r²SCAN+rVV10's value. RPBE, without dispersion, has the same sign as r²SCAN+rVV10.", "zero_point_term_to_add_eV": {"r²SCAN+rVV10": 0.03}}, {"quantity": "reaction energy to the lowest product found", "definition": "The same equation's energy, to the lowest product of a separate search over sites and conformers, which a learned potential proposed and DFT relaxed. No path to that product was calculated. This case's series take this value. Its route or site, before it relaxed: GeH₃ goes to the Al atom and H to the N atom. In it N7 is bonded to H98, Al5, Al25 and Al10; Al10 is bonded to N12, N24, N7 and Ge97; Ge97 is bonded to H100, H101, H99 and Al10; H98 is bonded to N7. It's also held by Al6–H99.", "eV": {"r²SCAN+rVV10": -1.62, "HSE06-D3(BJ)": -1.81, "rev-vdW-DF2": -1.51, "RPBE": -0.89, "r²SCAN+rVV10 on a finer k-mesh": -1.62}, "agreement": "The slab's 3 methods with dispersion agree on the sign, and span 0.30 eV, or 19% of r²SCAN+rVV10's value. RPBE, without dispersion, has the same sign as r²SCAN+rVV10."}], "rate_constants": {"about": "log₁₀ of rates in s⁻¹ over one saddle at one site, by harmonic transition-state theory. Each takes its method's energies, and r²SCAN+rVV10's quantum vibrations of the atoms that the zero-point terms cover, with those under 50 cm⁻¹ raised to that. The spread is that of the methods with dispersion. It isn't the whole error, since tunnelling, other paths, anharmonic motion and the other atoms' entropy are left out. None is given where a barrier is too low for the theory, or from a molecule that the method binds by under 3kT. They haven't been checked against measurements, and aren't rates of growth or etching.", "tables": [{"of": "From the gas over the saddle. It's for a free site and an ideal gas at 1 Torr, and holds while adsorbed molecules mostly desorb again. None is given where they would mostly fill the site.", "rates": [{"celsius": 1100, "log10_per_second": {"r²SCAN+rVV10": 1.9, "HSE06-D3(BJ)": 2.3, "rev-vdW-DF2": 1.6, "RPBE": -0.6}, "spread_in_decades": 0.7}, {"celsius": 1350, "log10_per_second": {"r²SCAN+rVV10": 2.0, "HSE06-D3(BJ)": 2.4, "rev-vdW-DF2": 1.8, "RPBE": -0.1}, "spread_in_decades": 0.6}, {"celsius": 1600, "log10_per_second": {"r²SCAN+rVV10": 2.2, "HSE06-D3(BJ)": 2.4, "rev-vdW-DF2": 1.9, "RPBE": 0.3}, "spread_in_decades": 0.5}]}, {"of": "From the path's start over the saddle. The molecule can desorb instead, so this doesn't rank gases by how readily they react.", "rates": [{"celsius": 1100, "log10_per_second": {"r²SCAN+rVV10": 9.5, "HSE06-D3(BJ)": 9.5, "rev-vdW-DF2": 9.4, "RPBE": null}, "spread_in_decades": 0.1}, {"celsius": 1350, "log10_per_second": {"r²SCAN+rVV10": 9.8, "HSE06-D3(BJ)": 9.8, "rev-vdW-DF2": 9.8, "RPBE": null}, "spread_in_decades": 0.0}, {"celsius": 1600, "log10_per_second": {"r²SCAN+rVV10": 10.0, "HSE06-D3(BJ)": 10.0, "rev-vdW-DF2": 10.0, "RPBE": null}, "spread_in_decades": 0.0}]}, {"of": "Backwards from the path's end over the saddle.", "rates": [{"celsius": 1100, "log10_per_second": {"r²SCAN+rVV10": 8.2, "HSE06-D3(BJ)": 8.0, "rev-vdW-DF2": 8.3, "RPBE": 8.9}, "spread_in_decades": 0.3}, {"celsius": 1350, "log10_per_second": {"r²SCAN+rVV10": 8.9, "HSE06-D3(BJ)": 8.7, "rev-vdW-DF2": 9.0, "RPBE": 9.5}, "spread_in_decades": 0.3}, {"celsius": 1600, "log10_per_second": {"r²SCAN+rVV10": 9.3, "HSE06-D3(BJ)": 9.2, "rev-vdW-DF2": 9.5, "RPBE": 9.9}, "spread_in_decades": 0.3}]}]}, "notes": ["HSE06-D3(BJ)'s exact exchange is on VASP's coarser grid (PRECFOCK = Fast). "], "states": {"about": "All of these are r²SCAN+rVV10's, unless a key names another method. An atom's number is its place in the cell, and a bonded neighbour is any atom within about 1.3 times the sum of the covalent radii, which at a saddle can be a mere contact. Energies count from the surface before the step, with any arriving gas far away. An imaginary wavenumber is from DFT's curvature along a direction that the optimiser's model gave, so its size is roughly a lower limit. Stiff vibrations are the harmonic ones above 1300 cm⁻¹, of the atoms around the reacting bonds alone. A slab's gap and edges are those of the whole thin slab at its k-points, surface states and underside included, so they aren't the material's own. Those points omit Γ, so they can overstate even the slab's gap, and serve only to compare states. Where a molecule has no bound empty level, its LUMO is a state of its box. The dipole is the whole cell's, and is positive where its positive end is on top. Bader's charges are from VASP's smooth valence density, in basins that critic2 found, and in tests lay up to 0.23 e from those of our DFT code (about 6% of Si's, and 10% of H's). ", "in_order": [{"state": "the surface before the step", "is": "a minimum", "bonded_neighbours_Å": {"N7": "Al5 1.78, Al10 1.79, Al25 1.85", "Al10": "N12 1.78, N7 1.79, N24 1.85"}, "bader_charges_e": {"N7": -2.34, "Al10": 2.34}, "gap_eV": {"r²SCAN+rVV10": 4.03, "HSE06-D3(BJ)": 4.75}, "band_edges_from_the_vacuum_eV": {"r²SCAN+rVV10": {"highest_filled": -6.06, "lowest_empty": -2.03}, "HSE06-D3(BJ)": {"highest_filled": -6.55, "lowest_empty": -1.8}}, "dipole_e_Å": 0.78}, {"state": "the arriving gas", "is": "a molecule of GeH₄", "lengths_Å": {"Ge97–H98": 1.52}, "stiff_vibrations_per_cm": [2158, 2172, 2174, 2178], "bonded_neighbours_Å": {"Ge97": "H98 1.52, H99 1.52, H100 1.52, H101 1.52", "H98": "Ge97 1.52"}, "bader_charges_e": {"Ge97": 1.25, "H98": -0.31}, "homo_lumo_gap_eV": {"r²SCAN+rVV10": 8.41, "HSE06-D3(BJ)": 8.65}}, {"state": "the path's start", "is": "a minimum", "energy_eV": -0.63, "lengths_Å": {"Ge97–N7": 3.07, "H98–Al10": 3.89, "Ge97–H98": 1.52}, "stiff_vibrations_per_cm": [1994, 2051, 2147, 2175], "bonded_neighbours_Å": {"N7": "Al5 1.79, Al10 1.80, Al25 1.86", "Al10": "N12 1.78, N7 1.80, N24 1.85", "Ge97": "H98 1.52, H101 1.53, H99 1.54, H100 1.55", "H98": "Ge97 1.52"}, "bader_charges_e": {"N7": -2.33, "Al10": 2.34, "Ge97": 1.38, "H98": -0.28, "sum over the atoms from the gas": -0.06}, "gap_eV": {"r²SCAN+rVV10": 3.66, "HSE06-D3(BJ)": 4.41}, "dipole_e_Å": 1.03, "other_bonds_since_the_reactants": "Al9–H100 formed"}, {"state": "the saddle", "is": "a saddle", "energy_eV": -0.02, "lengths_Å": {"Ge97–N7": 2.21, "H98–Al10": 1.93, "Ge97–H98": 1.66}, "angles_deg": {"H98–Ge97–N7": 77, "Ge97–H98–Al10": 97}, "stiff_vibrations_per_cm": [1480, 1612, 1996, 2104], "bonded_neighbours_Å": {"N7": "Al5 1.82, Al10 1.86, Al25 1.88, Ge97 2.21", "Al10": "N12 1.79, N24 1.85, N7 1.86, H98 1.93, Ge97 2.70", "Ge97": "H100 1.53, H101 1.56, H99 1.64, H98 1.66, N7 2.21, Al10 2.70, Al13 3.06", "H98": "Ge97 1.66, Al10 1.93"}, "bader_charges_e": {"N7": -2.23, "Al10": 2.37, "Ge97": 1.48, "H98": -0.51, "sum over the atoms from the gas": -0.2}, "gap_eV": {"r²SCAN+rVV10": 3.45, "HSE06-D3(BJ)": 4.22}, "dipole_e_Å": 0.79, "other_bonds_since_the_reactants": "Al13–Ge97 and Al13–H99 formed"}, {"state": "the path's end", "is": "a minimum", "energy_eV": -1.21, "lengths_Å": {"Ge97–N7": 1.84, "H98–Al10": 1.59, "Ge97–H98": 3.33}, "stiff_vibrations_per_cm": [1875, 1924, 1956, 2173], "bonded_neighbours_Å": {"N7": "Ge97 1.84, Al5 1.85, Al25 1.94, Al10 2.04", "Al10": "H98 1.59, N12 1.82, N24 1.92, N7 2.04", "Ge97": "H101 1.52, H99 1.56, H100 1.57, N7 1.84", "H98": "Al10 1.59"}, "bader_charges_e": {"N7": -2.11, "Al10": 2.35, "Ge97": 1.52, "H98": -0.74, "sum over the atoms from the gas": -0.31}, "gap_eV": {"r²SCAN+rVV10": 3.22, "HSE06-D3(BJ)": 4.0}, "dipole_e_Å": 0.85}]}, "structures": {"about": "Positions in Å of the reacting groups and the atoms that hold them, with the vacuum along +z. The slab is periodic in its plane, so two bonded atoms may be printed a cell apart. The minima and saddles are r²SCAN+rVV10's.", "the path's start": "Al5 4.65 2.59 13.30; N7 4.48 4.36 13.48; Al9 0.76 5.08 13.36; Al10 6.12 5.08 13.31; N12 6.26 6.85 13.49; Al13 4.61 7.55 13.36; N24 7.17 4.39 11.96; Al25 3.57 4.98 11.98; Ge97 2.83 5.65 15.73; H98 3.89 4.86 16.48; H99 3.49 6.75 14.88; H100 2.02 4.63 14.88; H101 1.84 6.35 16.66", "the saddle": "Al5 4.64 2.58 13.30; N7 4.48 4.38 13.49; Al9 0.72 5.09 13.31; Al10 6.21 5.05 13.39; N12 6.26 6.84 13.45; Al13 4.58 7.53 13.41; N24 7.17 4.37 11.96; Al25 3.56 5.00 11.97; Ge97 4.54 5.28 15.50; H98 6.10 4.74 15.29; H99 3.76 6.53 14.77; H100 3.55 4.26 16.06; H101 4.97 6.18 16.70", "the path's end": "Al5 4.65 2.53 13.29; N7 4.44 4.35 13.53; Al9 0.76 5.09 13.35; Al10 6.36 5.04 13.62; N12 6.23 6.85 13.46; Al13 4.62 7.57 13.34; N24 7.15 4.39 12.00; Al25 3.57 5.00 11.92; Ge97 3.58 5.00 15.02; H98 6.86 4.48 15.03; H99 3.63 6.56 14.97; H100 2.05 4.64 14.94; H101 4.14 4.49 16.34"}, "run_times": ["relaxations with the learned potential PET-MAD and D3(BJ) (96 atoms): 29 s on 8 vCPUs (Intel Xeon).", "search for the step's paths with the learned potential PET-MAD and D3(BJ) (101 atoms): 1,259 s on 16 vCPUs (AMD EPYC).", "r²SCAN+rVV10 relaxation in VASP, with the learned potential PET-MAD choosing the steps, 6 runs (96 to 101 atoms): 227 to 629 s each on 32 vCPUs (AMD EPYC, Intel Xeon).", "r²SCAN+rVV10 single point in VASP, after a rough start in RPBE, 14 runs (96 to 101 atoms): 202 to 639 s each on 32 vCPUs (AMD EPYC, Intel Xeon).", "r²SCAN+rVV10 relaxation of a molecule in VASP, with the learned potential PET-MAD choosing the steps (5 atoms): 126 s on 8 vCPUs (Intel Xeon).", "r²SCAN+rVV10 single point of a molecule in VASP, after a rough start in RPBE, 2 runs (5 atoms): 52 to 117 s each on 8 vCPUs (AMD EPYC).", "r²SCAN+rVV10 search for saddles and their ends in VASP, with the learned potential PET-MAD choosing the steps (101 atoms): 5,395 s on 32 vCPUs (AMD EPYC).", "rev-vdW-DF2 single point of a molecule in VASP, after a rough start in RPBE (5 atoms): 62 s on 8 vCPUs (AMD EPYC).", "RPBE single point of a molecule in VASP, after a rough start in RPBE (5 atoms): 32 s on 8 vCPUs (AMD EPYC).", "HSE06-D3(BJ) single point of a molecule in VASP, after a rough start in RPBE (5 atoms): 39 s on 8 vCPUs (AMD EPYC).", "rev-vdW-DF2 single point in VASP, after a rough start in RPBE, 5 runs (96 to 101 atoms): 272 to 303 s each on 16 vCPUs (AMD EPYC).", "RPBE single point in VASP, after a rough start in RPBE, 5 runs (96 to 101 atoms): 209 to 256 s each on 16 vCPUs (AMD EPYC, Intel Xeon).", "HSE06-D3(BJ) single point in VASP, after a rough start in RPBE, 5 runs (96 to 101 atoms): 825 to 1,831 s each on 32 vCPUs (AMD EPYC).", "r²SCAN+rVV10 force constants by finite differences in VASP, 4 runs (96 to 101 atoms): 2,958 to 6,961 s each on 32 vCPUs (AMD EPYC, Intel Xeon).", "r²SCAN+rVV10 force constants by finite differences in VASP (5 atoms): 943 s on 8 vCPUs (AMD EPYC).", "search for the lowest product with the learned potential PET-MAD and D3(BJ) (101 atoms): 332 s on 16 vCPUs (AMD EPYC)."]}